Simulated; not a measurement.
{"property": "adsorption energy", "adsorbate": "PH3", "adsorbate_name": "phosphine", "adsorbate_formula": "H3P", "surface": "bare α-Al₂O₃(0001)", "series": ["Adsorption of the hydrides of Si, P, S and Cl on bare α-Al₂O₃(0001), changing the element", "Adsorption of the hydrides of group 15 on bare α-Al₂O₃(0001), changing the element", "Adsorption of the compounds MH3 on bare α-Al₂O₃(0001), changing the central atom M", "Adsorption of PH3 on bare oxides, changing the oxide", "Adsorption of PH3 on bare Al₂O₃, changing its form and face", "Adsorption of PH3 on α-Al₂O₃(0001), changing how the surface is ended"], "definition": "The energy of the slab with one adsorbate, less those of the relaxed clean slab and the free adsorbate, so that a negative one means binding. It has no zero-point, thermal or spin–orbit term.", "method": "Plane-wave PAW DFT, with a dipole correction and Gaussian smearing of 0.01 eV, extrapolated to none. r²SCAN+rVV10 relaxed the slabs at a cutoff of 570 eV with the Γ point. rev-vdW-DF2, RPBE-D3, HSE06-D3 and ωB97M-V are self-consistent single points on those structures, at 510 eV (570 for ωB97M-V). D3 is the dftd3 library's, with zero damping for RPBE and Becke–Johnson damping for HSE06. The free adsorbate is in a box, at Γ. The DFT code's cutoffs are the middle of a smooth edge, and its single points have its search for lower electronic states. The slab's runs have no spin, and that with the adsorbate was tested for a magnetic state.", "slab": "The slab was cut from the bulk crystal, with 4 Al–O₃–Al layers, of which the lowest is held. Its back is bare and relaxed. Its cell has 56 Al and 84 O, and one adsorbate on one side, which is 0.73 per nm².", "search": "The learned potential PET-MAD with D3 proposed poses from 80 starts and 48 further moves. DFT took a few steps in 10 trials, and went on to relax 3. The search was for the whole molecule, and didn't look for its reactions, whose products may lie much lower. Starts were put in contact, so a barrier may lie between the gas and a structure here.", "known_errors": "Against 25 measured energies of small molecules on bare MgO, TiO₂ and ZnO, r²SCAN+rVV10 passed our check. It missed them by 0.12 eV on average (20% of their mean), always binding too strongly, and changes between like cases by 0.08 eV (23%). The other methods' errors in the energies were 9% in rev-vdW-DF2, 17% in RPBE-D3, 24% in HSE06-D3 and 19% in ωB97M-V. None of those adsorbates had P, so this case counts as unchecked. In 76 adsorptions of molecules on silicon and, less often, its oxide and nitride, mostly weak ones, the mean differences from our values corrected to CCSD(T) were 8% (0.05 eV) for r²SCAN+rVV10, 10% for rev-vdW-DF2, 12% for ωB97M-V, 15% for RPBE-D3 and 17% for HSE06-D3. In 70 random cases, two searches that were at least as thorough as this one differed by over 0.05 eV in five (by up to 1.2 eV, or about 50%), and in a sixth only one of them found a minimum with the molecule whole. So a lower structure is missed in a few per cent or more. In 25 cases, 1.3 to 2 times the area moved the energy by 0.02 eV on average (1%), and 0.19 at most. In 27 cases on nine crystalline faces, a slab half as thick again moved it by 0.01 eV on average (1%) and 0.08 at most, but on rutile TiO₂(110) the thickness moved it by up to 0.3 eV (12%).", "adsorption_energy_eV": {"r²SCAN+rVV10": -0.96, "rev-vdW-DF2": -0.87, "RPBE-D3": -0.86, "HSE06-D3": -1.07, "ωB97M-V": -0.89}, "agreement": "The 5 functionals agree on the sign. They span 0.21 eV, or 22% of r²SCAN+rVV10's value.", "log10_of_the_desorption_rate_per_s": {"about": "Only an estimate, which takes the binding energy for the barrier. Its prefactor of 1e15 per second is assumed, and could be off by two or three powers of ten. Each 0.1 eV of error in the energy is about another, and r²SCAN+rVV10 mostly binds too strongly, so the true rate is probably higher, and may lie outside the range. A reaction may come first.", "150 °C": {"r²SCAN+rVV10": 4, "range_over_the_functionals": [2, 5]}, "300 °C": {"r²SCAN+rVV10": 7, "range_over_the_functionals": [6, 7]}}, "in_r²SCAN+rVV10": {"geometry": {"about": "A bond here is a distance within 0.4 Å of the sum of two covalent radii, or 0.3 Å with H.", "binding": "Its P is bonded to 1 Al of the surface.", "bonds_to_the_surface": {"adsorbate P (which had bonds to 3 H) to surface Al (which had bonds to 3 O)": {"ang": [2.47], "bond_index_ICOBI": [0.52]}}, "height_of_its_lowest_P_over_the_outermost_Al_and_O_ang": 2.83, "its_most_changed_bonds_free_and_adsorbed_ang": {"P–H": [[1.419, 1.407], [1.419, 1.407], [1.419, 1.407]]}, "angles_free_and_adsorbed_deg": {"at its bonded P": [[92.8, 92.8, 92.8], [99.5, 99.5, 99.6]]}, "largest_move_in_the_slab_but_for_H_ang": {"Al": 0.26}, "shortest_distance_to_its_periodic_images_ang": 10.45}, "parts_of_the_energy_eV": {"straining_the_slab": 0.2, "straining_the_adsorbate": 0.08, "joining_the_two_in_those_shapes": -1.24}, "rVV10's_term_within_the_whole_eV": -0.14, "bader_charges_e": {"net_on_the_adsorbate's_atoms": 0.04, "at_its_closest_bonds_before_and_after": {"adsorbate P (which had bonds to 3 H)": [1.52, 1.52], "surface Al (which had bonds to 3 O)": [2.55, 2.54]}}, "dipole_of_the_free_adsorbate_debye": 0.64, "shift_of_the_vacuum_level_on_adsorption_eV": -0.75, "vibrations": {"about": "Harmonic and unscaled. The slab is fixed but for atoms bonded to the adsorbate (unless 6.5 or more times as heavy as their partner), so some modes are partly the slab's. The zero-point change is with all of it fixed. The adsorbed list has only modes with over 12% of their kinetic energy on the adsorbate, so it may lack the Al–P stretching against the surface, in which mostly the slab's lighter atom moves. Modes against the surface are rough, and those under 100 cm⁻¹ aren't listed.", "free_per_cm": [2404, 2403, 2392, 1132, 1132, 1000], "adsorbed_per_cm": [2483, 2482, 2462, 1114, 1114, 976, 366, 365, 175], "change_of_zero_point_energy_on_adsorption_eV": 0.08}, "other_relaxed_structures": [{"binding": "Its P is near enough to the surface's Al for a long or partial bond.", "closest_bonds": ["adsorbate P (which had bonds to 3 H) to surface Al (which had bonds to 3 O), 2.81 Å"], "energy_from_the_same_zero_eV": -0.49}], "structure": {"about": "In Å, from the slab's nearest atom, with z along the outward normal.", "cell_ang": [[12.576, 0.0, 0.0], [-6.288, 10.891, 0.0], [0.0, 0.0, 24.0]], "adsorbate": ["P 0.00 0.01 2.47", "H 0.99 0.76 3.13", "H -1.14 0.48 3.13", "H 0.16 -1.22 3.14"], "nearest_atoms_of_the_slab": ["Al 0.00 0.00 0.00", "O -0.27 1.64 -0.41", "O 1.55 -0.58 -0.41", "O -1.28 -1.05 -0.41", "O 2.29 2.04 -0.39", "O -2.91 0.96 -0.39", "O 0.62 -3.00 -0.39", "Al -1.78 2.06 -1.26", "Al 2.68 0.52 -1.26", "Al -0.89 -2.57 -1.26"]}}, "orbital_levels_from_the_vacuum_eV": {"about": "A thin slab's edges differ from a thick crystal's, and may be those of either face. An empty level within 1.2 eV of the vacuum is left out.", "r²SCAN+rVV10": {"clean_slab_over_the_whole_zone": {"highest_filled": -6.63, "lowest_empty": -1.29}, "free_adsorbate": {"highest_filled": -6.95}, "with_the_adsorbate_on_the_mesh": {"highest_filled": -5.88, "shares_of_those_on_the_adsorbate": [0.0]}}, "HSE06": {"clean_slab_over_the_whole_zone": {"highest_filled": -7.37}, "free_adsorbate": {"highest_filled": -7.51}, "with_the_adsorbate_on_the_mesh": {"highest_filled": -6.61, "shares_of_those_on_the_adsorbate": [0.0]}}}, "runs_below": "They are those on the slab with its adsorbate, and any that ran out of memory. The references' had like inputs, and are left out with their warnings. The first steps were stopped after six on purpose, which the DFT code can call a failure.", "run_times": ["search for poses with the learned potential PET-MAD-S 1.6.0 and D3 (144 atoms): 1,773 s on 16 vCPUs (AMD EPYC).", "r²SCAN+rVV10 first steps from several poses in the DFT code, 3 runs (144 atoms): 169 to 281 s each on 8 vCPUs (AMD EPYC).", "r²SCAN+rVV10 relaxation (144 atoms): 165 s on 8 vCPUs (AMD EPYC).", "r²SCAN+rVV10 forces at displaced structures, for vibrations, in the DFT code (144 atoms): 922 s on 8 vCPUs (AMD EPYC).", "r²SCAN+rVV10 single point, 2 runs (144 atoms): 140 to 217 s each on 8 vCPUs (AMD EPYC, Intel Xeon).", "rev-vdW-DF2 and RPBE single points (144 atoms): 48 s on 8 vCPUs (AMD EPYC).", "HSE06 single point (144 atoms): 17 s on one H200.", "ωB97M-V single point (144 atoms): 16 s on one H200."]}